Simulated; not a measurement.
{"formula": "ZrPdPtIn", "space_group": "F-43m", "property": "optical response and colour of a metal", "method": {"name": "r²SCAN", "program": "dft", "known_error": "In our tests on 21 metals, its reflectance near 633 nm missed the measured one by 4 percentage points in the median, but by 19 to 28 in copper, TiN and AuAl₂, and in an earlier test by 38 in VN."}, "notes": ["The spectrum is that of independent particles, without local fields or spin–orbit coupling. The free electrons' damping isn't calculated, but taken as 0.1 eV. The transitions between bands are smeared by 0.1 eV, and their lifetimes, which would smooth peaks and dips, are left out.", "A reflectance is a flat surface's at normal incidence, and the colour is that of its mirror reflection in daylight. They and ε are means over polarisations. The film is free-standing and has that mean ε, and the sunlight is AM1.5G. The sphere is far smaller than the wavelength, and a value for a range is a mean over photon energy. The dip is the lowest clear local minimum from 390 to 750 nm, and its place is only rough.", "The lowest plasmon is taken as the first energy at which ε₁ rises through zero with an ε₂ under 2, or under 5 if that zero is sharp. The strongest peak of energy loss can lie far higher."], "values": {"unscreened_plasma_energy_of_free_electrons_eV": 4.6, "lowest_plasmon_eV": 7.61, "interband_onset_eV": null, "reflectance_percent": {"450 nm": 33, "550 nm": 43, "633 nm": 37, "650 nm": 36}, "permittivity_at_633_nm": {"ε1": 4.5, "ε2": 10}, "dip_in_reflectance": {"wavelength_nm": 440, "reflectance_percent": 33}, "interband_ε2": {"0.5 eV": 47, "0.75 eV": 55, "1 eV": 40, "1.25 eV": 19, "1.5 eV": 11, "2 eV": 11, "3 eV": 10, "5 eV": 12}, "colour_CIELAB": {"L*": 70, "a*": -4, "b*": 8, "C*": 9}, "sunlight_absorbed_by_an_opaque_piece_percent": 45, "daylight_through_a_10_nm_film_percent": 36, "absorption_of_a_small_sphere_in_water_um2_per_um3": {"400 to 700 nm": 16, "700 to 1350 nm": 8.6}, "mean_interband_ε2_from_800_to_2500_nm": 34}, "structure": {"cell": {"a": 6.593}, "sites": [["Zr", "4a", 0, 0, 0], ["Pd", "4c", 0.25, 0.25, 0.25], ["Pt", "4d", 0.75, 0.75, 0.75], ["In", "4b", 0.5, 0.5, 0.5]], "relaxed_in": "r²SCAN", "starting_structure": "a calculated one from the Alexandria database"}, "ground_state": {"method": "r²SCAN", "program": "dft", "energy_above_hull_meV_per_atom": 30, "magnetic_order": "none"}, "notes_on_the_results": {"notes": ["The mean ε₁ first rises through zero at 1.78 eV, but with an ε₂ of 8.3 that is too damped to count as a plasmon. The lowest zero that is sharp, or has little loss, is the plasmon at 7.61 eV.", "Up to 8 eV, the mean ε₂ of the transitions between bands has local peaks of 58 at 0.8 eV, 14 at 2.2 eV, 18 at 3.4 eV and 15 at 4.8 eV. It is already over 1 at 0.3 eV, the lowest energy that is looked at, so no onset is given. A clear window, in which it stays under 1 just above the plasmon, is looked for only where the plasmon lies under 5 eV.", "Between 0.5 and 5 eV, a small sphere of it in water absorbs with its most prominent peak at 1.71 eV, where its cross-section for each volume is 22 μm² per μm³ and ε is −2.4 + 8.2i. By 5 eV that cross-section has risen further, to 43. The sphere's plasmon needs ε₁ near −3.5 and a small ε₂."]}, "run_times": {"this_property": ["r²SCAN single point with independent-particle optics (4 atoms, 1,024 k-points, 69 bands, k·p interpolation between the k-points): 23 s on 4 vCPUs (AMD EPYC)."]}}